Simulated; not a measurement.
{"formula": "MoIr2Pt", "space_group": "Ama2", "property": "orbital make-up of the electronic states", "method": {"name": "r²SCAN, with Löwdin's projections of the states", "program": "our DFT code", "known_error": "In our tests on 61 crystals, our DFT code and VASP agreed within 0.05 eV on a centre and 1 point on a share nine times in ten, but another choice of orbitals often changes a share by 10 to 60% of itself, and typically moves a centre by 0.1 eV, or by 0.3 for an early metal's d and 0.7 for a metal's p."}, "notes": ["Our DFT code projects the states on free atoms' orbitals, made orthogonal by Löwdin's method, and our own script averages over energy, so counts and shares are approximate.", "A shell's centre is the mean energy of the middle 80% of its filled states, over all its element's atoms, and its marks are the means around their 10% and 90% points. Its count includes its share of the bonds, so a formally empty shell has one too.", "Energies are from the Fermi level, and states are counted down to −12 eV, or −17 for Mo 4d. A shell may have gaps between its marks, so its centre is a mean and needn't be a level. Weight in a distant band can pull a mark far out, and the centre too.", "Densities of states are of both spins, and are converged to about 5%, except beside narrow peaks and in dips. Those at the Fermi level are averaged over about 0.1 eV, so beside a steep edge they take in its tail.", "The rest of the states lies in shells that aren't named, such as most elements' outer s, or in no orbital, as between the atoms. Most metals' empty p shells aren't projected on, so their neighbours' counts and shares take in part of that weight.", "These states are calculated without spin–orbit coupling, which would split Ir 5d and Pt 5d."], "values": {"filled_shells": {"Mo 4d": {"electrons_per_atom": 5.1, "centre_eV": -3.78, "lower_mark_eV": -7.0, "upper_mark_eV": -1.0}, "Ir 5d": {"electrons_per_atom": 7.8, "centre_eV": -4.0, "lower_mark_eV": -6.8, "upper_mark_eV": -1.3}, "Pt 5d": {"electrons_per_atom": 8.8, "centre_eV": -4.66, "lower_mark_eV": -7.0, "upper_mark_eV": -1.7}}, "states_at_the_fermi_level_per_eV_per_atom": 0.71, "mean_states_per_eV_per_atom_in_ranges_from_the_fermi_level": {"−1.5 to 0 eV": 0.56, "−0.3 to 0 eV": 0.6, "0 to 0.3 eV": 1.08, "0 to 1.5 eV": 1.12}, "shares_at_the_fermi_level_percent": {"Ir 5d": 45, "Mo 4d": 31, "Pt 5d": 18, "the rest": 5}, "states_at_the_fermi_level_per_eV_per_atom_of_its_element": {"Mo 4d": 0.89, "Ir 5d": 0.64, "Pt 5d": 0.52}}, "structure": {"cell": {"a": 4.431, "b": 9.589, "c": 5.517}, "sites": [["Mo", "4b", 0.25, 0.1689, 0], ["Ir", "4b", 0.25, 0.1677, 0.4948], ["Ir", "4b", 0.25, 0.4199, 0.7508], ["Pt", "4b", 0.25, 0.4152, 0.2531]], "relaxed_in": "r²SCAN", "starting_structure": "a calculated one from the Open Quantum Materials Database"}, "ground_state": {"method": "r²SCAN", "program": "our DFT code", "energy_above_hull_meV_per_atom": 76, "magnetic_order": "none"}, "notes_on_the_results": {"notes": ["Within 1.5 eV of the Fermi level the density of states, per eV and atom and averaged over about 0.1 eV, is highest (1.26) at +0.40 eV. Within 1.5 eV of the Fermi level it is lowest (0.47) at −1.10 eV."]}, "run_times": {"this_property": ["Our DFT code, r²SCAN single point with density of states (8 atoms, 8×8×8 k-mesh, 2,940-point k-mesh for the density of states): 48 s on 16 vCPUs (Intel Xeon)."]}}